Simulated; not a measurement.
{"formula": "CaAs2P", "space_group": "P-1", "property": "band gap", "method": {"name": "HSE06, without phonons or spin–orbit coupling, but for the values that name the coupling", "program": "dft", "known_error": "In our tests on 27 semiconductors to which it gave under 1 eV, HSE06 missed the measured gap by 0.2 eV on average."}, "notes": ["The change that spin–orbit coupling makes to the gap is from HSE06 made self-consistent with it.", "Coordinates of k are in the reciprocal axes of the conventional cell."], "caution": "Some of these results are doubtful; see the notes after them.", "values": {"band_gap_eV": 0.26, "gap_type": "direct", "valence_top_at": "zone-boundary point k = (0.5, 0, 0)", "conduction_bottom_at": "zone-boundary point k = (0.5, 0, 0)", "least_direct_gap_eV": 0.26, "band_gap_with_spin_orbit_eV": 0.26, "least_direct_gap_with_spin_orbit_eV": 0.26}, "structure": {"cell": {"a": 5.846, "b": 5.788, "c": 5.871, "alpha": 80.14, "beta": 69.26, "gamma": 75.82}, "sites": [["Ca", "2i", 0.1449, 0.1865, 0.1474], ["As", "2i", 0.2845, 0.1018, 0.6062], ["As", "2i", 0.3151, 0.6414, 0.1113], ["P", "2i", 0.3049, 0.5022, 0.5103]], "relaxed_in": "r²SCAN", "starting_structure": "a calculated one, made by putting other elements into a structure from the Materials Project or the Crystallography Open Database and relaxing it with the learned potential PET-OMat"}, "ground_state": {"method": "r²SCAN", "program": "dft", "energy_above_hull_meV_per_atom": 5, "band_gap_eV": 0.0, "magnetic_order": "none"}, "notes_on_the_results": {"notes": ["In so narrow a gap the coupling may have inverted the bands, which this calculation doesn't check.", "The remaining notes are on the crystal's structure and ground state.", "The ground state's bands, in r²SCAN, touch or overlap only slightly, and that functional can close a real gap."]}, "run_times": {"this_property": ["HSE06 single point with band energies, 8 runs (8 atoms): from 10 s (60 k-points, bands at 4 k-points) to 30 s (100 k-points, bands at 7 k-points) on 16 vCPUs, summing to 2.2 min.", "r²SCAN+SOC single point with band energies (8 atoms, 80 k-points, with a search for the band edges over many further k-points): 27 s on 16 vCPUs (AMD EPYC).", "HSE06+SOC single point with band energies (8 atoms, 60 k-points, bands at 2 k-points): 2.0 min on 16 vCPUs (AMD EPYC).", "HSE06+SOC single point with band energies, 2 runs (8 atoms, 60 k-points, bands at 7 k-points): 2.0 to 2.6 min each on 16 vCPUs (AMD EPYC).", "Together these used 2.5 vCPU-hours."]}}